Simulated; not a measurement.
{"formula": "SrPd2In3", "space_group": "Cmcm", "property": "electric field gradients and quadrupole couplings", "method": {"name": "r²SCAN", "program": "our DFT code", "known_error": "In our tests on 74 crystals, 83 quadrupole couplings of various elements lay typically 10% from the measured ones, and within 25% four times in five, though small ones can be far off."}, "notes": ["The gradients are for atoms at rest. Vzz is the tensor's principal value of largest size. A coupling is the size of eQVzz/h, for the isotope's tabulated quadrupole moment Q (Stone, IAEA, INDC(NDS)-0833, 2021). A site's number counts its element's sites in the structure's order.", "Spin–orbit coupling is left out, which can move the gradients at and beside In. In our tests it moved some heavy elements' by next to nothing, and Bi's in Bi₂Se₃ by over half.", "The gradient at Pd is what is left of large parts that cancel. In our repeats of gradients over 0.3 × 10²¹ V/m² that passed our other checks, our DFT code's and VASP's sizes differed by over a quarter at 3 of 36 sites of Pd and 12 of 55 of Pt."], "caution": "Some of these results are doubtful; see the notes after them.", "values": {"sites": {"Sr": {"Vzz_1e21_V_per_m2": -5.34, "asymmetry": 0.07, "isotope": "87Sr", "quadrupole_coupling_size_MHz": 39.4, "highest_NQR_line_MHz": 6.56}, "Pd": {"Vzz_1e21_V_per_m2": -3.72, "asymmetry": 0.17, "isotope": "105Pd", "quadrupole_coupling_size_MHz": 59.4, "highest_NQR_line_MHz": 17.7}, "In1": {"Vzz_1e21_V_per_m2": 11.9, "asymmetry": 0.54, "Vzz_axis": "along b", "isotope": "115In", "quadrupole_coupling_size_MHz": 221, "highest_NQR_line_MHz": 36.0}, "In2": {"Vzz_1e21_V_per_m2": -12.0, "asymmetry": 0.46, "Vzz_axis": "at 37° to its shortest bond (to Pd)", "isotope": "115In", "quadrupole_coupling_size_MHz": 224, "highest_NQR_line_MHz": 36.7}}}, "structure": {"cell": {"a": 10.512, "b": 8.931, "c": 5.867}, "sites": [["Sr", "4c", 0, 0.1416, 0.25], ["Pd", "8e", 0.2783, 0, 0], ["In", "4c", 0, 0.5254, 0.25], ["In", "8g", 0.1794, 0.7754, 0.25]], "relaxed_in": "r²SCAN", "starting_structure": "a guess, made by putting other elements into a known structure and scaling its cell"}, "ground_state": {"method": "r²SCAN", "program": "our DFT code", "energy_above_hull_meV_per_atom": 48, "magnetic_order": "none"}, "notes_on_the_results": {"notes": ["By Löwdin's projections, In1's p orbital along the axis of Vzz holds 0.65 electrons, and the two across it 0.75 each on average; In2's p orbital along the axis of Vzz holds 0.79 electrons, and the two across it 0.67 each on average. These counts move charge from anions to cations, so they compare only between sites with like neighbours, and to about 0.03 electron. In our tests an imbalance of under 0.2 electron followed the gradient poorly.", "At Sr and Pd, a coarser mesh of k-points may change the gradient by up to a quarter, or by 0.04 × 10²¹ V/m² where it is small.", "The remaining notes are on the crystal's structure and ground state.", "Another structure of this formula, one from Alexandria in space group C2/m, lies 10 meV per atom below the crystal."]}, "run_times": {"this_property": ["Our DFT code, r²SCAN single point with electric field gradients, 2 runs (12 atoms): 6 s (336 k-points) and 33 s (686 k-points) on 16 vCPUs.", "Our DFT code, r²SCAN single point (12 atoms, 336 k-points): 17 s on 16 vCPUs (Intel Xeon).", "Together these used 15 vCPU-minutes."]}}